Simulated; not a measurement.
{"formula": "AgScTe2", "space_group": "P-4m2", "property": "spin–orbit splittings at the band edges", "method": {"name": "r²SCAN with spin–orbit coupling", "program": "dft", "known_error": "In our tests on 11 semiconductors with no atom heavier than tellurium, r²SCAN's split-off energies were typically 5% under the measured ones (in Carrier and Wei, arXiv:cond-mat/0403409), while its gaps are usually too narrow, and its spin splittings have had only one test against measurement (Sakano et al., arXiv:1205.3005)."}, "notes": ["The bands, and so the gap, were made self-consistent with spin–orbit coupling, with no atom moved.", "Coordinates of k are in the reciprocal axes of the conventional cell.", "The remaining notes are on the crystal's structure and ground state.", "r²SCAN+rVV10 puts Cu's and Ag's filled d levels too high, so such a compound's gap is typically 0.6 to 1.1 eV too narrow, and can close.", "With spin–orbit coupling a gap in r²SCAN+rVV10 is usually too narrow, so it needn't be nearer the real one than the gap without."], "caution": "The crystal's structure or ground state is in some doubt; see the notes after the results.", "values": {"r²SCAN_gap_without_the_coupling_eV": 1.58, "r²SCAN_gap_with_the_coupling_eV": 1.43, "valence_top_at": "near k = (0.01, 0.01, 0)", "conduction_bottom_at": "near k = (0.49, 0.49, 0)", "valence_split_off_energy_eV": 0.41, "valence_spin_splitting_meV": 13, "valence_spin_splitting_coefficient_α_eV_Å": 0.31, "conduction_spin_splitting_meV": 5, "conduction_spin_splitting_coefficient_α_eV_Å": 0.14}, "structure": {"cell": {"a": 4.544, "c": 6.036}, "sites": [["Ag", "1a", 0, 0, 0], ["Sc", "1b", 0.5, 0.5, 0], ["Te", "2g", 0, 0.5, 0.2759]], "relaxed_in": "r²SCAN+rVV10", "starting_structure": "a calculated one from the Alexandria database"}, "ground_state": {"method": "r²SCAN+rVV10", "program": "dft", "energy_above_hull_meV_per_atom": 101, "magnetic_order": "none"}, "notes_on_the_results": {"notes": ["Without the coupling, the valence edge at Γ has three levels within 11 meV. With it, the second pair of levels there lies 32 meV lower than the first, and the third 426 meV lower. That fits one threefold level which the crystal field has split, with a split-off energy of 410 meV, though the levels' orbitals weren't examined.", "Without the coupling, the conduction edge isn't a threefold level that lies clear of the other bands, so it gets no split-off energy.", "Spins at the valence edge: the band's two branches lie 13 meV apart. The edge lies 0.021 Å⁻¹ from Γ, where time reversal makes them meet, and 3.6 meV higher than the band there. Near Γ they part by 2αk, with a linear coefficient α of 0.31 eV Å across [0 0 1] and next to nothing along it. The spins turn the opposite way to k as k goes round the point, in Dresselhaus's pattern. Their component along any one axis makes up at most 50% of their squared length, with each direction of k weighted by its splitting squared. Rashba's pattern makes up 0% of the spins' squared length, with the same weights.", "Spins at the conduction edge: the band's two branches lie 4.8 meV apart. The edge lies 0.021 Å⁻¹ from M, where time reversal makes them meet, and 1.1 meV lower than the band there. Near M they part by 2αk, with a linear coefficient α of 0.14 eV Å across [0 0 1] and next to nothing along it. The two branches carry next to no spin. What they have is about 1% of a full spin, and its share on one axis, 50%, doesn't count.", "The remaining notes are on the crystal's structure and ground state.", "Another structure of this formula, one built by analogy with a form of AgScSe₂, in space group P-3m1, lies 97 meV per atom below the crystal."]}, "run_times": {"this_property": ["r²SCAN single point, 2 runs (4 atoms): 6 s (72 k-points) and 10 s (294 k-points) on 4 vCPUs (AMD EPYC).", "r²SCAN single point with band energies, 3 runs (4 atoms, 72 k-points): from 6 s (bands at 11 k-points) to 10 s (bands at 64 k-points) on 4 vCPUs (AMD EPYC), summing to 22 s.", "r²SCAN+SOC single point with band energies (4 atoms, 72 k-points, with a search for the band edges over many further k-points): 11 s on 16 vCPUs (Intel Xeon).", "Together these used 5.5 vCPU-minutes."]}}